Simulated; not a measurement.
{"formula": "Rb2YPuO6", "space_group": "Fm-3m", "property": "lattice thermal conductivity", "of": {"temperature_K": 600}, "method": {"name": "the phonons' Boltzmann equation with three-phonon, four-phonon and isotope scattering but none by spins, and wave-like tunnelling between branches, on forces from r²SCAN", "program": "The DFT code, phono3py 4.13 and FourPhonon 1.3, with our own scripts for the force constants"}, "notes": ["The crystal is taken as perfectly ordered, and any mixing of its elements on one kind of site, as in a solid solution, would usually lower the conductivity, and greatly if their masses differ widely.", "The conductivity is a mean over directions, for the perfect lattice as it is at 0 K, whether or not that survives to this temperature.", "The force constants were fitted to the forces in 26 randomly displaced supercells, with Born charges found by perturbation theory with PBEsol+U, on the crystal as relaxed in that, with a U of 4 eV on Pu.", "The strongest bonds set the cubic forces' share, which says little of a loosely held atom.", "The carriers' medians are weighted by the heat that each mode carries, and that of the free path needn't be the product of the other two. These medians follow whichever modes still carry the heat, so more scattering can raise them.", "Branches are counted from the lowest at each wavevector.", "The phonons' mesh has 729 wavevectors, and a listed mode's share of the heat is that of all its equivalent wavevectors together. The modes nearest Γ also stand for the longer waves that the mesh misses, so their shares, and those of the lowest frequencies, depend on the mesh. The four-phonon rates are sampled at random, so the lifetime and share of a mode that is scattered mostly that way can be far off.", "Tunnelling between branches is in the conductivity, and is left out of the shares of the heat and of the medians.", "The heat capacity and the diffusivity too are the vibrations' alone.", "Pu is taken as one isotope, and the defects that radioactive decay leaves in a real crystal, which lower its conductivity, are left out.", "Wavevectors q are in the reciprocal axes of the conventional cell.", "The vibrations are calculated without spin–orbit coupling, which can shift them with such heavy atoms.", "We haven't tested the vibrations of any compound of Np, Pu, Am or Cm against measurement.", "The remaining notes are on the crystal's structure and ground state.", "A partly filled 5f shell has several states in r²SCAN, and a calculation can end in one that is up to 0.1 eV per atom above the lowest, with another gap and another ranking of the magnetic orders.", "r²SCAN puts the filled 5f levels of plutonium too high and the empty ones too low, so the real gap may be much wider than r²SCAN's, as it was by 1.5 to 2 eV in our tests of three dioxides.", "With spin–orbit coupling a gap in r²SCAN is usually too narrow, so it needn't be nearer the real one than the gap without.", "r²SCAN can choose the wrong magnetic order, or give one to a crystal that really has none."], "caution": "Some of these results are doubtful; see the notes after them.", "values": {"conductivity_W_per_m_K": 3.3, "isotopically_pure_conductivity_W_per_m_K": 3.3, "conductivity_in_100_nm_grains_W_per_m_K": 2.8, "frequency_below_which_heat_is_carried_in_100_nm_grains_cm-1": {"50%": 79, "90%": 324}, "percent_of_heat_by_the_lowest_three_branches_in_100_nm_grains": 60, "lattice_thermal_diffusivity_mm2_per_s": 1.3, "isochoric_heat_capacity_MJ_per_m3_K": 2.52, "heat_carriers": {"median_free_path_nm": 13, "median_speed_km_per_s": 2.6, "median_lifetime_ps": 5.2, "percent_of_heat_capacity_that_carries_half_the_heat": 2.0}, "frequency_below_which_heat_is_carried_cm-1": {"50%": 74, "90%": 311}, "percent_of_heat_by_frequency_cm-1": {"0 to 50": 31, "50 to 100": 35, "100 to 150": 17, "150 to 200": 4, "200 to 250": 1, "250 to 300": 1, "300 to 350": 4, "350 to 400": 1, "400 to 450": 3, "over 450": 3}, "percent_of_heat_by_branch": {"1": 25, "2": 20, "3": 21, "4": 0, "5": 1, "6": 1, "7 to 30": 32}, "modes_that_carry_the_most_heat": [{"branch": 3, "at": "q = (1/9, 1/9, 1/9)", "equivalent_wavevectors": 8, "frequency_cm-1": 40, "speed_km_per_s": 5.2, "lifetime_ps": 15, "percent_of_heat": 7.0}, {"branch": 3, "at": "q = (2/9, 2/9, 0)", "equivalent_wavevectors": 12, "frequency_cm-1": 65, "speed_km_per_s": 4.8, "lifetime_ps": 6.9, "percent_of_heat": 3.3}, {"branch": 2, "at": "q = (1/3, 1/9, 1/9)", "equivalent_wavevectors": 24, "frequency_cm-1": 44, "speed_km_per_s": 3.0, "lifetime_ps": 9.2, "percent_of_heat": 3.0}, {"branch": 1, "at": "q = (1/3, 1/9, 1/9)", "equivalent_wavevectors": 24, "frequency_cm-1": 43, "speed_km_per_s": 2.9, "lifetime_ps": 9.1, "percent_of_heat": 2.9}, {"branch": 3, "at": "q = (2/9, 0, 0)", "equivalent_wavevectors": 6, "frequency_cm-1": 50, "speed_km_per_s": 5.2, "lifetime_ps": 8.8, "percent_of_heat": 2.9}, {"branch": 2, "at": "q = (1/9, 1/9, 1/9)", "equivalent_wavevectors": 8, "frequency_cm-1": 26, "speed_km_per_s": 3.3, "lifetime_ps": 14, "percent_of_heat": 2.9}, {"branch": 1, "at": "q = (1/9, 1/9, 1/9)", "equivalent_wavevectors": 8, "frequency_cm-1": 26, "speed_km_per_s": 3.3, "lifetime_ps": 14, "percent_of_heat": 2.9}, {"branch": 3, "at": "q = (1/3, 1/9, 1/9)", "equivalent_wavevectors": 24, "frequency_cm-1": 75, "speed_km_per_s": 4.2, "lifetime_ps": 4.1, "percent_of_heat": 2.6}], "heat_capacity_weighted_anharmonic_linewidth_percent_of_frequency": 4.1, "cubic_forces_at_classical_thermal_displacements_percent_of_harmonic": 21, "four_phonon_percent_of_heat_carrying_phonons_scattering": 17, "tunnelling_percent_of_conductivity": 10}, "structure": {"cell": {"a": 8.568}, "sites": [["Rb", "8c", 0.25, 0.25, 0.25], ["Y", "4a", 0, 0, 0], ["Pu", "4b", 0.5, 0.5, 0.5], ["O", "24e", 0.2653, 0, 0]], "relaxed_in": "r²SCAN", "starting_structure": "a calculated one from the Alexandria database"}, "ground_state": {"method": "r²SCAN", "program": "dft", "energy_above_hull_meV_per_atom": 0, "magnetic_order": "antiferromagnetic"}, "notes_on_the_results": {"notes": ["The forces are those of the antiferromagnetic state that was calculated, at 0 K. Its spins then have less symmetry than the crystal, so the fit averages the force constants over their domains, and misses the harmonic forces by 1.2%. Heat that the spins carry is left out, and so is their scattering of phonons. That scattering would lower the lattice's part, above all where the spins are disordered. In our test at 300 K, MnF₂, MnO and MnTe, and NiO and Fe₂O₃ with a U, came out at 0.7 to 1.4 times their measured conductivities, but Cr₂O₃ at 3.4 times.", "The conductivity would be 26% higher without four-phonon scattering, and 1% higher in the relaxation-time approximation.", "Our own correction for the longest sound waves, which phono3py's mesh samples poorly, gives 10% of the conductivity.", "The grains' walls are taken to scatter every phonon. The conductivity in grains includes 0.33 W/(m K) of tunnelling, which was calculated again with the walls' scattering added to the modes' widths.", "Tunnelling isn't calculated again for the mean values without four-phonon scattering and with one isotope of each element, but is held at 0.33 W/(m K).", "By the fitted force constants, the lowest optical mode at Γ is 110 cm⁻¹, with 100% of its kinetic energy on Rb; and the lowest mode of the waves that double the cell, at X, is 84 cm⁻¹, moving the atoms mostly across the wavevector, with 63% of its kinetic energy on Pu, 17% on O and 13% on Y. A mode can be low because its atoms are heavy, so these shares needn't show which atom is held most loosely.", "At 600 K its phonons are strongly damped. Heat then also shifts their frequencies, which is left out, and can change the value by a third or more.", "A separate calculation of its harmonic spectrum, by frozen waves, found no imaginary mode at its own wavevectors.", "The remaining notes are on the crystal's structure and ground state.", "The ground state's moments on plutonium are the spins alone, without the orbital moments that spin–orbit coupling brings. The real moments on plutonium, and their order, may be quite different, or they may vanish."], "on_the_method": {"known_error": "In our test of r²SCAN near 300 K on 7 crystals with such strongly damped phonons, it was typically a factor of 1.4 from the measured value, and mostly too low. None of those was a metal or a magnet, or held hydrogen."}}, "run_times": {"this_property": ["Drawing of randomly displaced supercells: 1 s on 4 vCPUs (AMD EPYC).", "r²SCAN single point, 28 runs (spin-polarised): from 85 s (80 atoms, 2 k-points) to 8.0 min (100 atoms, 6 k-points) on 16 vCPUs, summing to 86 min.", "r²SCAN single point, 2 runs (60 atoms, 2 k-points, spin-polarised): 1.9 min each on 4 vCPUs (Intel Xeon).", "PBEsol+U single point, 5 runs (20 atoms, spin-polarised): from 13 s (25 k-points, light settings) to 45 s (108 k-points) on 4 vCPUs (Intel Xeon), summing to 2.0 min.", "PBEsol+U search for the lowest filling of the orbitals, 2 runs (20 atoms, 16 k-points, spin-polarised, light settings): 11 to 43 s each on 4 vCPUs (Intel Xeon).", "PBEsol+U relaxation (20 atoms, 32 k-points, spin-polarised, 4 steps): 82 s on 4 vCPUs (Intel Xeon).", "PBEsol+U single point with band energies, 2 runs (20 atoms, 108 k-points, spin-polarised): 26 s (bands at 27 k-points) and 39 s (bands at 39 k-points) on 16 vCPUs (Intel Xeon).", "PBEsol+U single point with band energies (20 atoms, 108 k-points, bands at 11 k-points, spin-polarised): 53 s on 4 vCPUs (Intel Xeon).", "PBEsol+U DFPT permittivity and Born charges with their ground state (20 atoms, 49 k-points, 128-point k-mesh for the field's response in a reduced basis, spin-polarised): 3.9 min on 16 vCPUs (Intel Xeon).", "phono3py and FourPhonon, phonon Boltzmann transport with three-phonon scattering and randomly sampled four-phonon processes, after a fit of force constants to given forces (10 atoms, 729 three-phonon q-points): 49 s on 16 vCPUs (AMD EPYC).", "Together these used 25 vCPU-hours."]}}